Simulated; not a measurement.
{"formula": "KZrSnF7", "space_group": "Pmna", "property": "band gap under pressure", "method": {"name": "r²SCAN, from cells of slightly less and more volume with the shape and atoms relaxed, at 0 K", "program": "dft", "known_error": "In our tests of r²SCAN on nine mostly stiff crystals without moments, the gap's dE/d ln V was on average 1.0 eV from the measured one and its dE/dP 7 meV per GPa, though a soft crystal's error per GPa can be many times that."}, "notes": ["The slopes leave out spin–orbit coupling, which can change them.", "The remaining notes are on the crystal's structure and ground state.", "The gap of a halide in r²SCAN is typically 25 to 35% too narrow, by our tests."], "caution": "Some of these results are doubtful; see the notes after them.", "structure": {"cell": {"a": 8.356, "b": 5.949, "c": 12.428}, "sites": [["K", "4g", 0.25, 0.2875, 0.25], ["Zr", "4h", 0, 0.2493, 0.5851], ["Sn", "4h", 0, 0.2601, 0.9078], ["F", "4e", 0.3559, 0, 0], ["F", "4h", 0, -0.0019, 0.6933], ["F", "4h", 0, 0.3729, 0.4275], ["F", "4h", 0, 0.3828, 0.0836], ["F", "4h", 0, 0.403, 0.7413], ["F", "8i", 0.2343, 0.346, 0.6087]], "relaxed_in": "r²SCAN", "starting_structure": "a measured one from the Crystallography Open Database"}, "values": {"gap_slope_with_pressure_meV_per_GPa": -97.5, "gap_slope_with_log_volume_eV": 4.18, "least_direct_gap_slope_with_log_volume_eV": 4.07, "hydrostatic_bulk_modulus_GPa": 42.9}, "ground_state": {"method": "r²SCAN", "program": "dft", "energy_above_hull_meV_per_atom": 0, "band_gap_eV": 4.35, "band_gap_with_spin_orbit_eV": 4.34, "magnetic_order": "none"}, "notes_on_the_results": {"notes": ["With 2% less and more volume (steps of 0.02 in ln V), and the shape and atoms relaxed, the pressure changes by +0.90 and −0.81 GPa, which is a bulk modulus of 42.9 GPa. Each 1% of volume changes a by 0.31%, b by 0.37% and c by 0.32%.", "The r²SCAN gap changes by −83 meV when squeezed and by +85 meV when stretched, so dE/d ln V is 4.18 eV and dE/dP is −97.5 meV per GPa.", "The least direct gap changes by −81 meV when squeezed and by +82 meV when stretched, so its dE/d ln V is 4.07 eV and its dE/dP is −95.0 meV per GPa.", "In this method a strain lowers the structure's energy, so it is mechanically unstable, and these results are for it with its symmetry kept."]}, "run_times": {"this_property": ["r²SCAN relaxation in a fixed cell, 6 runs (40 atoms, 105 k-points): from 28 s (3 steps) to 2.2 min (6 steps) on 16 vCPUs, summing to 7.4 min.", "r²SCAN single point with band energies, 3 runs (40 atoms, 16 k-points, bands at 36 k-points): 15 to 52 s each on 16 vCPUs, summing to 85 s.", "Together these used 2.3 vCPU-hours."]}}